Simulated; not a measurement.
{"formula": "Ba2Cu2P2Te2O13", "space_group": "C2/c", "property": "magnetic ground state among collinear orders", "method": {"name": "r²SCAN", "program": "dft", "known_error": "On insulators without a U in our tests, it told rightly whether a magnet has a net moment or is an antiferromagnet in 124 of 135, missed measured ordered moments by 0.4 μB on average, and gave an order to 9 of 22 that really have none. Its competing phases and elements may have used one too. Put on one zero, their energies agreed within 0.13 meV per atom in nine of ten, but about one magnetic run in fifty ended in another state."}, "notes": ["The moments are spins alone, and a site's is that within a sphere whose radius is about 0.4 of its atom's shortest bond.", "A label such as Cu1 counts that element's sites, in the structure's order.", "The values with spin–orbit coupling rest on a further run, with no atom moved and the spins started along c. All the others leave it out."], "caution": "Some of these results are doubtful; see the notes after them.", "structure": {"cell": {"a": 17.657, "b": 7.375, "c": 9.192, "beta": 99.95}, "sites": [["Ba", "8f", 0.1439, 0.1304, 0.6069], ["Cu", "4c", 0.25, 0.25, 0], ["Cu", "4e", 0, 0.1923, 0.25], ["P", "8f", 0.1637, 0.3325, 0.2676], ["Te", "8f", 0.0587, 0.3459, 0.9293], ["O", "4e", 0, 0.7821, 0.25], ["O", "8f", 0.0001, 0.2074, 0.46], ["O", "8f", 0.1109, 0.1679, 0.2879], ["O", "8f", 0.1155, 0.4705, 0.1627], ["O", "8f", 0.1413, 0.1878, 0.9297], ["O", "8f", 0.1962, 0.4131, 0.4177], ["O", "8f", 0.2316, 0.2573, 0.1993]], "relaxed_in": "r²SCAN", "starting_structure": "a measured one from the Crystallography Open Database"}, "values": {"magnetic_order": "ferrimagnetic", "kind_of_order_is_decided_in_this_method": true, "net_moment_μB_per_formula_unit": 0.0, "site_moments_μB": {"Cu1": 0.69, "Cu2": -0.68, "O2": -0.06, "O3": -0.06, "O5": 0.07, "O7": 0.05}, "with_spin_orbit": {"sizes_of_spin_moments_μB": {"Cu": 0.68}}, "without_it_on_the_same_k_points": {"sizes_of_spin_moments_μB": {"Cu": 0.68}}, "list_of_orders": [{"order": "spins opposed in all of the Cu1–Cu2 pairs at 5.33 Å, all of the Cu2–Cu2 pairs at 5.40 Å and none of the Cu1–Cu2 pairs at 5.65 Å", "energy_meV_per_magnetic_atom": -9.6}, {"order": "the ground state's order (spins opposed in all of the Cu1–Cu2 pairs at 5.33 Å, none of the Cu2–Cu2 pairs at 5.40 Å and all of the Cu1–Cu2 pairs at 5.65 Å)", "energy_meV_per_magnetic_atom": -9.6}, {"order": "spins opposed in half of the Cu1–Cu2 pairs at 5.33 Å, half of the Cu2–Cu2 pairs at 5.40 Å and all of the Cu1–Cu2 pairs at 5.65 Å", "energy_meV_per_magnetic_atom": -5.5}, {"order": "parallel spins", "energy_meV_per_magnetic_atom": 0}]}, "ground_state": {"method": "r²SCAN", "program": "dft", "energy_above_hull_meV_per_atom": 0}, "notes_on_the_results": {"notes": ["By their coarse meshes of k-points, the list's energies can be several meV off.", "Its opposed Cu moments are equal, as in an antiferromagnet, and it counts as ferrimagnetic only because no symmetry relates their sites. Spins are opposed in all of the Cu1–Cu2 pairs at 5.33 Å and in none of the Cu2–Cu2 pairs at 5.40 Å.", "This is the lowest state found from 11 collinear starts. The list's distances and energies, per Cu, are from rougher runs with fewer k-points, on the structure relaxed from parallel spins. With the full k-points, and relaxed only where that promised a gain, this state lies 9.5 meV per Cu below parallel spins. Relaxing this order promised next to no gain, so its structure is the one to which the parallel start relaxed. The list leaves out further states, from −5.4 up.", "Without a U, the gap in r²SCAN of a compound with moments on an open d shell can be several times too narrow."]}}